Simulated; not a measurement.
{"formula": "Mn4Fe2Ga3", "space_group": "P-3m1", "property": "magnetic ground state among collinear orders", "method": {"name": "r²SCAN", "program": "dft", "known_error": "On metals of V to Ni other than oxides and halides in our tests, it told rightly whether a magnet has a net moment or is an antiferromagnet in 82 of 96, made strong magnets' net moments 14% too large on average, and gave moments to 13 of 22 that have no magnetic order. Its competing phases and elements may have used one too. Put on one zero, their energies agreed within 0.13 meV per atom in nine of ten, but about one magnetic run in fifty ended in another state."}, "notes": ["The moments are spins alone, and a site's is that within a sphere whose radius is about 0.4 of its atom's shortest bond.", "A label such as Mn1 counts that element's sites, in the structure's order.", "Moments that are too large can reverse the polarisation's sign, as they do in iron.", "r²SCAN puts the magnetic metals Cr, Fe and Co too low in energy beside many of their compounds, so one that has been made can seem unstable, most of all where that element is among its competing phases.", "In our tests r²SCAN made most magnetic metals' net moments too large, a few by over half. A weak moment can be several times too large, and even a large one may not be real.", "r²SCAN's large moments on Mn made several metals' volumes over 5% too large in our tests."], "caution": "Some of these results are doubtful; see the notes after them.", "values": {"magnetic_order": "ferromagnetic", "kind_of_order_is_decided_in_this_method": true, "net_moment_μB_per_formula_unit": 18.89, "magnetisation_T": 1.8, "site_moments_μB": {"Mn1": 3.45, "Mn2": 3.48, "Fe": 2.76, "Ga1": -0.15, "Ga2": -0.1}, "spin_polarisation_at_fermi_level_percent": -35, "list_of_orders": [{"order": "parallel spins", "energy_meV_per_magnetic_atom": 0}, {"order": "spins opposed in none of the Fe–Mn1 pairs at 2.60 Å, none of the Fe–Fe pairs at 2.61 Å, none of the Fe–Mn2 pairs at 2.63 Å and all of the Mn2–Mn2 pairs at 3.00 Å", "energy_meV_per_magnetic_atom": 25}, {"order": "spins opposed in none of the Fe–Mn1 pairs at 2.60 Å, none of the Fe–Fe pairs at 2.61 Å, all of the Fe–Mn2 pairs at 2.63 Å and none of the Mn2–Mn2 pairs at 3.00 Å", "energy_meV_per_magnetic_atom": 58}, {"order": "spins opposed in all of the Fe–Mn1 pairs at 2.60 Å, none of the Fe–Fe pairs at 2.61 Å, none of the Fe–Mn2 pairs at 2.63 Å and none of the Mn2–Mn2 pairs at 3.00 Å", "energy_meV_per_magnetic_atom": 127}, {"order": "Fe opposed to Mn (spins opposed in all of the Fe–Mn1 pairs at 2.60 Å, none of the Fe–Fe pairs at 2.61 Å, all of the Fe–Mn2 pairs at 2.63 Å and none of the Mn2–Mn2 pairs at 3.00 Å)", "energy_meV_per_magnetic_atom": 132}]}, "structure": {"cell": {"a": 4.231, "c": 7.886}, "sites": [["Mn", "2c", 0, 0, 0.3336], ["Mn", "2d", "1/3", "2/3", 0.1094], ["Fe", "2d", "1/3", "2/3", 0.4428], ["Ga", "1a", 0, 0, 0], ["Ga", "2d", "1/3", "2/3", 0.7579]], "relaxed_in": "r²SCAN", "starting_structure": "a calculated one from the Alexandria database"}, "ground_state": {"method": "r²SCAN", "program": "dft", "energy_above_hull_meV_per_atom": 52}, "notes_on_the_results": {"notes": ["By their coarse meshes of k-points, the list's energies can be several meV off.", "The polarisation is averaged over about 0.1 eV, and is negative since it favours the minority spin.", "This is the lowest state found from 33 collinear starts. The list's distances and energies, per Mn or Fe atom, are from rougher runs with fewer k-points, on the structure relaxed from parallel spins. With the two compared states relaxed and with the full k-points, the best other state lies 19.7 meV per Mn or Fe atom higher. The list leaves out further states, from +66 up."]}}